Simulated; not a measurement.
{"material": "amorphous SiO₂/largely crystalline HfO₂ with an oxide layer of 75% Pr and 25% Ba", "family": "dipole layers between amorphous silica and largely crystalline hafnia", "design": {"dopant": "Ba", "codopant": "Pr", "share": 75}, "added_cations_1e14_per_cm2": {"Ba": 1.81, "Pr": 5.44}, "method": "Learned potentials made this structure. NEP89 quenched the two films, and PET-MAD relaxed them, and then, with every mass set to 25 u, melted the middle of the stack at 5000 K, held it at 3200 K for 4.5 ps, cooled it to 1400 K in 9 ps and then to 100 K, and relaxed it. r²SCAN in our DFT code at 500 eV (PAW, Γ point, dipole correction) then relaxed it for up to 12 steps, towards 0.12 eV/Å. Atoms tagged 0 stayed where the potentials put them, and those tagged 2 moved as one body. The undoped stacks' and crystalline oxides' values were calculated beforehand in our DFT code, with the same PAW files. A threshold shift is the vacuum step of a blank, which is the same stack with a layer of HfO₂, less this stack's. The learned potential is poor for open 4f shells, so it melted La in place of Pr, and only the DFT relaxation tells the two apart. There Pr is trivalent, with its 4f electrons held in the core, so their levels are left out of the gap.", "check_against_measurements": "This method missed its check: for six elements, differences between mean shifts were 0.32 V off, where 0.25 was allowed and predicting no change gives 0.44. That supports a large change's direction, and not its size. The other quantities are unchecked. No measured shift was compared for Ba. No measured shift was compared for Pr.", "limits": "There is no silicon channel, gate metal or fixed charge, and the layer was put at the interface by hand. The potentials have no explicit long-range electrostatics. PET-MAD's energies favour large dipoles more than r²SCAN's do, so it probably exaggerates differences between layers. The slab's free faces can set its gap. The melt's height is fixed by an assumed volume for each oxide, which the added thickness mostly repeats.", "note": "This is one small glass. Its step scatters from glass to glass by 0.6 to 1.2 V, depending on the layer, so only the mean of many is a prediction. A state's shares are as our DFT code divides it among the atoms, and another division would give other shares.", "caution": "Some of these results are doubtful; see the notes after them.", "zero_of_the_shifts": "The blank only adds HfO₂ to HfO₂, which should shift nothing, yet its vacuum step lies 0.26 ± 0.05 V from that of the stack with no layer, for an unknown cause. So the zero of these shifts is unsure by about that much, and those from the blank were mostly more negative than the measured ones.", "threshold_shift_of_all_cells_V": {"mean": -0.905, "standard_error": 0.081, "cells": 128, "mean_from_the_stack_with_no_layer": -0.641}, "r2SCAN": {"vacuum_step_hafnia_less_silica_eV": -1.441, "slab_gap_eV": 3.77, "highest_filled_state_shares": {"O": 0.95, "Si": 0.04, "Hf": 0.0, "Pr": 0.0, "Ba": 0.01}, "lowest_empty_state_shares": {"O": 0.4, "Si": 0.0, "Hf": 0.6, "Pr": 0.0, "Ba": 0.0}, "threshold_shift_V": 0.415, "largest_force_left_eV_per_angstrom": 0.118, "dopants": {"Ba": {"effective_coordination_number": 5.16, "oxygen_bond_angstrom": 2.717, "share_of_its_oxygens_on_Si": 1.0, "share_of_its_oxygens_on_Hf": 0.0}, "Pr": {"effective_coordination_number": 6.2, "oxygen_bond_angstrom": 2.434, "share_of_its_oxygens_on_Si": 0.43, "share_of_its_oxygens_on_Hf": 0.67}}, "Si_O_Si_bridges": 41, "oxygens_on_one_Si": 14, "O_O_bonds": 0}, "structure_from_the_learned_potentials": {"cell_angstrom": [10.5, 10.5, 29.0], "elements": "O Si O Si O O O O O O Si O Si O O O O Si O Si O O O Si O O Si O O O O Si Si Si O O Si O Si O O O O O O O Si Si Si O Si O Si Si O Si O O O O Si O Si Si O O O O O O Si O O Hf O O O O O O O Hf O O Hf O O Hf Hf Hf Hf O O O O O Hf O O O O O Hf O Hf Hf Hf O Hf O Hf Hf O O O Hf O Hf Hf O O O O Hf O O O O O O Hf O O Hf O O Hf O O Hf Hf O O O O Pr O Pr Pr Pr Ba O O Pr Ba O O O O O Pr O O", "tags": "1000110001011011010110111001100111110001110011100010011110000100000001001121121222111222111222112121122121211221121121122122122221122211211222111111111111111111111", "positions_angstrom": [[1.12, 1.291, 10.509], [8.499, 0.38, 6.229], [6.005, 5.307, 7.821], [9.253, 5.872, 6.764], [8.848, 4.092, 13.95], [6.735, 8.664, 8.738], [2.183, 1.842, 8.01], [8.112, 10.235, 7.672], [0.698, 2.908, 6.089], [6.417, 0.584, 9.802], [9.8, 2.844, 6.936], [9.117, 8.437, 9.977], [1.012, 2.269, 9.14], [5.594, 0.103, 7.203], [6.478, 0.109, 18.177], [10.042, 2.587, 12.133], [1.512, 9.627, 7.678], [3.714, 6.134, 15.299], [10.091, 1.973, 8.273], [7.982, 7.673, 9.089], [4.464, 4.017, 9.64], [7.318, 10.379, 5.217], [8.851, 4.808, 11.351], [5.53, 6.544, 12.804], [9.358, 0.211, 11.308], [7.854, 5.862, 5.932], [1.434, 7.113, 5.915], [1.181, 3.763, 9.681], [2.416, 8.405, 12.172], [1.994, 0.681, 5.649], [9.397, 4.352, 7.302], [3.59, 8.347, 11.108], [0.103, 1.107, 11.829], [5.53, 1.286, 13.896], [0.691, 0.54, 13.239], [6.338, 5.249, 12.089], [5.011, 2.874, 6.014], [5.503, 6.865, 5.714], [4.252, 7.87, 5.722], [7.385, 6.494, 10.023], [7.218, 9.25, 11.584], [2.807, 8.074, 9.638], [9.069, 6.907, 8.027], [4.816, 9.271, 5.006], [4.559, 9.601, 10.778], [4.703, 7.229, 11.592], [7.354, 5.078, 10.787], [2.5, 8.381, 8.07], [2.096, 2.129, 6.405], [8.59, 2.023, 6.206], [5.999, 10.234, 11.164], [5.71, 4.23, 5.433], [5.738, 3.947, 8.697], [8.864, 9.177, 11.434], [0.516, 4.991, 12.798], [9.69, 4.089, 12.58], [5.643, 0.682, 12.397], [1.685, 7.072, 7.534], [0.053, 6.23, 5.796], [9.991, 10.393, 5.923], [1.025, 9.971, 6.148], [7.029, 3.886, 9.741], [6.66, 10.376, 8.384], [6.28, 5.552, 6.22], [3.852, 8.416, 7.188], [5.303, 1.534, 5.132], [3.381, 3.003, 5.98], [5.571, 2.79, 7.559], [1.128, 8.597, 5.32], [4.456, 7.431, 15.912], [5.718, 0.02, 5.579], [2.946, 6.941, 5.229], [7.939, 2.408, 19.627], [7.614, 7.59, 15.582], [6.382, 9.229, 22.174], [6.122, 5.129, 18.371], [1.13, 5.634, 20.249], [6.38, 3.982, 22.176], [6.968, 7.847, 17.562], [8.133, 3.656, 23.987], [8.132, 8.908, 23.987], [4.63, 5.097, 22.469], [2.914, 0.155, 18.161], [1.15, 0.307, 20.173], [9.719, 1.386, 19.887], [9.881, 9.23, 22.171], [1.139, 1.214, 23.934], [8.131, 10.345, 22.461], [1.205, 4.266, 18.341], [3.092, 1.3, 19.752], [6.937, 0.989, 16.282], [9.884, 1.256, 21.98], [4.633, 1.214, 23.934], [2.878, 3.983, 22.176], [4.63, 0.074, 20.365], [10.046, 5.571, 18.095], [4.632, 10.344, 22.462], [2.962, 5.389, 18.274], [1.129, 3.654, 23.994], [2.307, 8.091, 18.708], [6.574, 7.274, 13.799], [6.381, 6.506, 21.985], [2.881, 7.76, 23.566], [8.192, 5.298, 20.261], [2.881, 2.507, 23.561], [4.544, 3.948, 17.971], [9.882, 2.51, 23.562], [7.962, 7.792, 19.921], [1.112, 9.615, 18.208], [1.127, 8.907, 23.988], [1.131, 5.095, 22.469], [9.727, 6.609, 19.819], [5.943, 2.809, 16.91], [2.884, 1.26, 21.974], [8.03, 9.742, 16.229], [3.058, 6.61, 19.848], [4.627, 3.654, 23.99], [6.346, 6.505, 19.814], [8.209, 9.242, 18.447], [9.884, 3.979, 22.175], [8.124, 1.217, 23.932], [0.035, 3.063, 19.367], [1.137, 6.467, 23.938], [1.13, 10.346, 22.461], [9.545, 7.591, 15.205], [2.886, 6.51, 21.982], [2.88, 9.235, 22.179], [9.881, 6.506, 21.984], [8.133, 6.466, 23.94], [2.126, 6.412, 15.101], [6.346, 1.215, 19.89], [6.38, 1.257, 21.976], [4.632, 8.904, 23.987], [6.382, 7.758, 23.566], [9.818, 0.326, 18.177], [8.134, 10.437, 20.296], [9.882, 7.762, 23.563], [4.902, 2.512, 19.512], [4.799, 7.735, 19.522], [6.379, 2.509, 23.559], [8.133, 5.096, 22.467], [4.632, 6.464, 23.944], [4.233, 4.759, 16.06], [4.616, 5.338, 20.422], [9.708, 8.361, 12.502], [4.536, 8.95, 17.568], [4.441, 5.782, 13.777], [10.39, 5.453, 15.247], [0.947, 8.67, 14.005], [10.461, 1.407, 15.755], [3.262, 3.344, 11.578], [5.27, 0.28, 15.172], [2.691, 2.873, 18.524], [6.382, 4.111, 14.716], [0.555, 6.197, 10.314], [1.032, 9.873, 16.221], [7.797, 5.63, 15.972], [8.542, 2.177, 16.54], [10.062, 8.3, 18.682], [0.658, 3.562, 16.527], [8.166, 4.042, 17.98], [7.032, 1.811, 14.36], [4.658, 2.624, 13.754]]}, "structure_after_r2SCAN": {"cell_angstrom": [10.5, 10.5, 29.0], "elements": "O Si O Si O O O O O O Si O Si O O O O Si O Si O O O Si O O Si O O O O Si Si Si O O Si O Si O O O O O O O Si Si Si O Si O Si Si O Si O O O O Si O Si Si O O O O O O Si O O Hf O O O O O O O Hf O O Hf O O Hf Hf Hf Hf O O O O O Hf O O O O O Hf O Hf Hf Hf O Hf O Hf Hf O O O Hf O Hf Hf O O O O Hf O O O O O O Hf O O Hf O O Hf O O Hf Hf O O O O Pr O Pr Pr Pr Ba O O Pr Ba O O O O O Pr O O", "tags": "1000110001011011010110111001100111110001110011100010011110000100000001001121121222111222111222112121122121211221121121122122122221122211211222111111111111111111111", "positions_angstrom": [[1.194, 1.296, 10.43], [8.499, 0.38, 6.229], [6.005, 5.307, 7.821], [9.253, 5.872, 6.764], [8.898, 4.206, 13.65], [6.708, 8.68, 8.722], [2.183, 1.842, 8.01], [8.112, 10.235, 7.672], [0.698, 2.908, 6.089], [6.461, 0.664, 9.759], [9.8, 2.844, 6.936], [9.082, 8.467, 9.924], [1.025, 2.293, 9.106], [5.594, 0.103, 7.203], [6.716, 0.242, 17.7], [10.07, 2.579, 11.998], [1.512, 9.627, 7.678], [3.816, 6.24, 14.983], [10.091, 1.973, 8.273], [7.961, 7.693, 9.047], [4.505, 4.06, 9.671], [7.318, 10.379, 5.217], [8.972, 4.824, 11.075], [5.648, 6.556, 12.532], [9.399, 0.246, 11.168], [7.854, 5.862, 5.932], [1.434, 7.113, 5.915], [1.171, 3.795, 9.615], [2.639, 8.421, 12.142], [1.994, 0.681, 5.649], [9.397, 4.352, 7.302], [3.704, 8.341, 10.984], [0.149, 1.115, 11.686], [5.429, 1.38, 13.736], [0.765, 0.576, 13.087], [6.447, 5.196, 11.94], [5.011, 2.874, 6.014], [5.503, 6.865, 5.714], [4.252, 7.87, 5.722], [7.365, 6.498, 9.942], [7.232, 9.387, 11.57], [2.788, 8.053, 9.615], [9.069, 6.907, 8.027], [4.816, 9.271, 5.006], [4.628, 9.587, 10.55], [4.838, 7.201, 11.298], [7.435, 5.05, 10.626], [2.5, 8.381, 8.07], [2.096, 2.129, 6.405], [8.59, 2.023, 6.206], [5.982, 10.304, 11.084], [5.71, 4.23, 5.433], [5.738, 3.947, 8.697], [8.866, 9.236, 11.362], [0.636, 4.965, 12.524], [9.773, 4.113, 12.321], [5.406, 0.692, 12.275], [1.685, 7.072, 7.534], [0.053, 6.23, 5.796], [9.991, 10.393, 5.923], [1.025, 9.971, 6.148], [7.095, 3.835, 9.63], [6.66, 10.376, 8.384], [6.28, 5.552, 6.22], [3.852, 8.416, 7.188], [5.303, 1.534, 5.132], [3.381, 3.003, 5.98], [5.571, 2.79, 7.559], [1.128, 8.597, 5.32], [4.492, 7.596, 15.517], [5.718, 0.02, 5.579], [2.946, 6.941, 5.229], [8.164, 2.561, 19.16], [7.823, 7.68, 15.205], [6.62, 9.391, 21.623], [6.412, 5.353, 17.862], [1.362, 5.802, 19.717], [6.618, 4.144, 21.625], [7.146, 8.012, 17.142], [8.371, 3.818, 23.436], [8.37, 9.07, 23.436], [4.868, 5.259, 21.918], [3.139, 0.397, 17.651], [1.38, 0.472, 19.669], [9.947, 1.574, 19.361], [10.119, 9.392, 21.62], [1.377, 1.376, 23.383], [8.369, 10.507, 21.91], [1.452, 4.452, 17.83], [3.334, 1.486, 19.263], [7.199, 1.155, 15.865], [10.122, 1.418, 21.429], [4.871, 1.376, 23.382], [3.116, 4.145, 21.625], [4.864, 0.223, 19.828], [10.267, 5.729, 17.54], [4.871, 10.506, 21.911], [3.175, 5.616, 17.764], [1.367, 3.816, 23.443], [2.58, 8.302, 18.19], [6.698, 7.314, 13.486], [6.62, 6.668, 21.433], [3.119, 7.922, 23.015], [8.439, 5.472, 19.724], [3.119, 2.669, 23.01], [4.791, 4.192, 17.668], [10.12, 2.672, 23.011], [8.239, 7.97, 19.425], [1.366, 9.8, 17.766], [1.365, 9.069, 23.437], [1.369, 5.257, 21.918], [9.98, 6.76, 19.278], [6.218, 2.981, 16.59], [3.122, 1.422, 21.423], [8.25, 9.893, 15.772], [3.308, 6.822, 19.318], [4.865, 3.816, 23.439], [6.607, 6.749, 19.25], [8.474, 9.414, 17.952], [10.122, 4.141, 21.624], [8.362, 1.379, 23.38], [0.221, 3.249, 18.803], [1.376, 6.629, 23.387], [1.368, 10.508, 21.91], [9.766, 7.681, 15.012], [3.124, 6.672, 21.431], [3.118, 9.397, 21.628], [10.119, 6.668, 21.433], [8.371, 6.628, 23.388], [2.218, 6.437, 14.767], [6.572, 1.38, 19.366], [6.618, 1.419, 21.424], [4.871, 9.066, 23.436], [6.62, 7.92, 23.015], [10.06, 0.511, 17.652], [8.385, 10.597, 19.762], [10.12, 7.924, 23.012], [5.124, 2.683, 19.106], [5.03, 7.929, 19.037], [6.617, 2.671, 23.008], [8.371, 5.258, 21.916], [4.87, 6.626, 23.392], [4.446, 4.9, 15.73], [4.841, 5.462, 19.827], [9.74, 8.429, 12.405], [4.75, 9.214, 17.067], [4.527, 5.831, 13.476], [10.485, 5.511, 14.894], [1.095, 8.725, 13.837], [10.768, 1.566, 15.338], [3.161, 3.565, 11.618], [5.344, 0.38, 15.04], [2.925, 3.114, 18.159], [6.461, 4.213, 14.426], [0.578, 6.266, 10.144], [1.318, 10.015, 15.796], [7.966, 5.744, 15.594], [8.77, 2.365, 16.019], [10.329, 8.48, 18.216], [0.977, 3.688, 16.038], [8.39, 4.19, 17.53], [6.982, 1.924, 13.962], [4.537, 2.699, 13.676]]}, "notes_on_the_results": {"known_limit": "Where our DFT code holds a lanthanide's 4f shell in the core, it uses pslibrary's PAW files with an added f projector. That projector was set by agreement with VASP, so a repeat in VASP isn't wholly independent. "}, "run_times": ["melt and quench of 2 cells with the learned potential PET-MAD, 64 runs (163 atoms): 4,009 to 5,451 s each on 4 vCPUs (AMD EPYC).", "r²SCAN relaxation in our DFT code, 128 runs (163 atoms): 138 to 1,197 s each on 16 vCPUs (AMD EPYC, Intel Xeon).", "HSE06 single point in our DFT code, 4 runs (163 atoms): 580 to 788 s each on 16 vCPUs (AMD EPYC)."]}